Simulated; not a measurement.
{"formula": "K4Mg2SnGe", "space_group": "Amm2", "property": "Bader charges", "method": {"name": "r²SCAN, with Bader's analysis of the density", "program": "our DFT code", "known_error": "In our tests on over 100 crystals, our DFT code's and VASP's mean charges of an element differed by 0.01 e in the median, and by about 0.3 e at most, in perchlorates, where our DFT code's match a calculation with all the electrons."}, "notes": ["A Bader charge is not an oxidation state: in a salt it's usually smaller, and in an alloy it also counts how the atoms share the space.", "Our own script averages the atoms' charges, and gives any maximum of the density on a bond between two like atoms of a non-metal or metalloid to those atoms.", "The values leave out spin–orbit coupling."], "caution": "The crystal's structure or ground state is in some doubt; see the notes after the results.", "structure": {"cell": {"a": 6.409, "b": 10.838, "c": 8.538}, "sites": [["K", "4d", 0, 0.1682, 0], ["K", "4e", 0.5, 0.1716, 0.2679], ["Mg", "4c", 0.2566, 0, 0.6478], ["Sn", "2a", 0, 0, 0.3847], ["Ge", "2b", 0.5, 0, 0.8912]], "relaxed_in": "r²SCAN", "starting_structure": "a calculated one from the Open Quantum Materials Database"}, "values": {"mean_charges_e": {"K": 0.72, "Mg": 1.08, "Sn": -2.51, "Ge": -2.55}, "mean_basin_volumes_Å3": {"K": 26.6, "Mg": 19.1, "Sn": 80.3, "Ge": 71.7}}, "ground_state": {"method": "r²SCAN", "program": "our DFT code", "energy_above_hull_meV_per_atom": 23, "magnetic_order": "none"}, "notes_on_the_results": {"notes": ["The remaining notes are on the crystal's structure and ground state.", "In r²SCAN, a gap as narrow as this crystal's is often half the real one, or less."]}, "run_times": {"this_property": ["Our DFT code, r²SCAN single point with Bader charges (8 atoms, 144 k-points): 28 s on 4 vCPUs (Intel Xeon)."]}}